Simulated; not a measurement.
{"material": "amorphous Ge₁₃Se₇₃Te₁₄", "family": "selector and phase-change alloys", "design": {"base": "Se", "second": "Te", "second_percent": 14, "third": "Ge", "third_percent": 13, "fourth": null, "fourth_percent": 0}, "nominal_atomic_percent": {"Ge": 13.0, "Se": 73.0, "Te": 14.0}, "method": "One cell of this glass, which learned potentials quenched from the melt and DFT then relaxed. One cell's values scatter about the glass's. The melts were cooled under a load, which was chosen to bring six trial glasses near their measured densities. So fast a quench leaves more disorder than a real glass has, and the composition may really crystallise or unmix. VASP then calculated the cells in r²SCAN+rVV10 at one k-point, without spin. A cell counts as relaxed if no force is over 0.15 eV/Å. A learned potential proposes how the ions follow a strain or a field, and directions in which it slides are pinned. That can leave one cell's modulus a fifth too high. The moduli are Voigt's averages, an upper bound. Neighbours are counted within 0.4 Å of the sum of their covalent radii but not across four-membered rings, and their means are over the atoms. The mean bond length averages each kind of bond's median. The formation energy is from the elements' crystals and molecules, whose runs had their own cutoff and k-meshes, with no correction. The electrons' responses are plain r²SCAN's. The spectrum is of independent electrons on a finer mesh, with the empty bands raised by HSE06's shift. Tauc's line is fitted where α is 100,000 to 400,000 per cm. The index is at 1550 nm, from that spectrum alone. The index leaves out the defects' absorption, below the Tauc gap or under 0.25 eV in r²SCAN. A nearly gapless cell's index can be a fifth from the others'.", "check_against_measurements": {"summary": "Against measurements on chalcogenide films and glasses, this method's mean error, and its root-mean-square error in a change, were: density 3% low and 4% (32 cases, and 1 with no value); Young's modulus 14% low and 20% (32 cases); index 7% high and 11% (18 cases); dielectric constant κ 4% high and 24% (8 cases, and 2 with no value); Tauc gap 22% low and 29% (27 cases). Over amorphous materials of all sorts, they were 1% high and 2% for 50 bond lengths, and 1% high and 13% for 53 coordination numbers. Between like materials the Tauc gap did no better than predicting no change. There were too few cases to judge dielectric constant κ. No formation energy or thermal conductivity was compared.", "properties": {"density": {"bar": "met", "least_change_taken_as_resolved": "10%"}, "Young's modulus": {"bar": "missed, with an error in a change of 20%, against a bar of 13% and 44% for predicting no change", "least_change_taken_as_resolved": "22%"}, "refractive index": {"bar": "missed, with an error in a change of 11%, against a bar of 3.5% and 22% for predicting no change", "least_change_taken_as_resolved": "13%"}, "mean bond length": {"bar": "missed, with an error in a change of 2.7% among films, against a bar of 2% and 22% for predicting no change", "least_change_taken_as_resolved": "4%"}, "mean coordination number": {"bar": "missed, with an error in a change of 13% (15% among films), against a bar of 10% and 69% for predicting no change", "least_change_taken_as_resolved": "17%"}}, "failed": {"Tauc gap, between like materials": "an error in a change of 29%, against a bar of 9% and 24% for predicting no change"}}, "atoms_in_the_cell": {"Ge": 13, "Se": 73, "Te": 14}, "density_g_per_cm3": 4.455, "youngs_modulus_gpa": 13.628, "mean_coordination": 2.28, "mean_bond_length_angstrom": 2.427, "formation_energy_ev_per_atom": -0.017, "static_dielectric_constant": 12.66, "refractive_index": 2.838, "tauc_gap_ev": 1.197, "bulk_modulus_gpa": 11.195, "shear_modulus_gpa": 5.253, "electronic_dielectric_constant": 7.791, "hse06_gap_between_levels_at_gamma_ev": 1.414, "failures": [], "structure_from_the_learned_potential": {"cubic_cell_side_angstrom": 14.708, "positions_angstrom": {"Ge": [[5.27, 14.382, 10.394], [8.385, 14.197, 8.303], [13.526, 6.776, 7.413], [12.393, 8.892, 0.4], [7.779, 5.751, 1.458], [8.257, 12.719, 5.215], [8.142, 5.451, 9.829], [1.575, 14.187, 10.474], [8.077, 2.307, 1.625], [14.305, 9.994, 7.877], [11.038, 1.331, 14.394], [5.33, 3.434, 10.203], [10.949, 4.467, 7.9]], "Se": [[0.832, 4.799, 13.306], [1.594, 10.178, 1.664], [11.6, 1.05, 4.774], [9.527, 12.442, 7.188], [14.429, 8.555, 13.869], [7.663, 3.264, 10.56], [9.074, 0.421, 0.65], [3.123, 8.261, 13.438], [7.11, 5.811, 7.687], [10.889, 7.078, 14.555], [2.728, 10.557, 3.691], [14.563, 12.052, 12.802], [1.93, 1.12, 12.183], [13.889, 4.827, 11.621], [2.896, 12.889, 3.669], [11.48, 11.053, 0.091], [9.995, 2.466, 7.462], [13.422, 1.084, 6.223], [9.162, 3.363, 3.485], [3.495, 12.803, 10.381], [13.577, 4.453, 4.501], [1.071, 0.78, 8.523], [6.016, 0.67, 12.422], [7.089, 6.839, 11.409], [13.179, 8.349, 9.176], [14.2, 13.063, 10.732], [0.233, 0.653, 13.751], [12.419, 14.67, 2.839], [7.056, 10.35, 12.363], [13.336, 4.518, 8.01], [5.948, 1.501, 2.314], [10.886, 3.319, 13.089], [4.727, 1.477, 8.934], [10.798, 11.512, 10.653], [6.885, 12.854, 9.576], [5.99, 7.02, 0.534], [10.457, 5.722, 9.892], [9.846, 6.85, 1.956], [7.365, 4.882, 3.642], [6.42, 12.848, 0.055], [2.798, 2.67, 0.668], [14.577, 9.186, 5.638], [9.214, 10.404, 0.561], [6.007, 12.393, 2.321], [2.831, 5.421, 12.215], [6.016, 11.866, 5.504], [13.963, 4.841, 2.211], [4.075, 6.395, 4.187], [13.15, 8.511, 2.627], [8.749, 9.007, 13.486], [4.695, 3.446, 1.779], [8.101, 0.311, 4.79], [6.989, 0.792, 6.815], [1.73, 10.596, 8.663], [3.873, 4.102, 4.955], [4.081, 8.869, 11.28], [14.259, 9.82, 11.945], [10.179, 5.758, 6.04], [12.746, 1.734, 1.343], [9.56, 12.127, 3.333], [1.824, 1.297, 2.329], [8.013, 3.957, 14.623], [13.044, 11.993, 7.582], [0.986, 13.781, 4.816], [12.782, 2.799, 11.695], [0.237, 6.971, 2.145], [4.436, 3.691, 12.408], [11.953, 7.307, 5.668], [2.414, 4.084, 6.766], [7.571, 8.89, 3.717], [11.736, 14.274, 12.982], [9.9, 0.621, 9.727], [0.941, 7.165, 6.484]], "Te": [[10.744, 10.178, 4.473], [2.629, 8.275, 9.315], [6.385, 9.398, 5.908], [3.294, 10.628, 14.509], [4.361, 14.214, 13.988], [2.59, 14.644, 6.69], [7.37, 9.1, 10.194], [4.736, 5.462, 8.64], [9.631, 13.368, 11.657], [6.041, 9.805, 1.809], [1.257, 13.922, 0.912], [3.589, 6.593, 1.708], [0.601, 2.715, 5.228], [13.012, 11.742, 5.054]]}}, "structure_relaxed_by_dft": {"cubic_cell_side_angstrom": 14.685, "positions_angstrom": {"Ge": [[5.193, 14.613, 10.459], [8.258, 14.238, 8.369], [13.362, 6.812, 7.509], [12.434, 8.659, 0.303], [7.801, 5.623, 1.357], [8.201, 12.743, 5.271], [8.193, 5.541, 9.569], [1.502, 14.308, 10.375], [7.938, 2.151, 1.702], [14.22, 10.096, 7.774], [10.813, 1.108, 14.365], [5.302, 3.68, 10.135], [11.142, 4.202, 8.382]], "Se": [[0.761, 4.708, 13.372], [1.596, 10.092, 1.777], [11.654, 0.848, 4.575], [9.504, 12.56, 7.236], [14.557, 8.53, 13.83], [7.623, 3.417, 10.477], [8.911, 0.215, 0.777], [3.359, 8.354, 13.328], [7.958, 5.673, 7.144], [11.222, 6.642, 14.471], [2.776, 10.618, 3.707], [14.561, 12.1, 12.806], [1.709, 1.371, 11.981], [13.568, 4.793, 11.977], [2.935, 12.973, 3.568], [11.428, 10.75, 14.543], [10.298, 2.209, 7.723], [13.467, 0.988, 6.036], [9.166, 3.27, 3.433], [3.451, 12.969, 10.45], [13.359, 4.46, 4.549], [1.074, 0.933, 8.404], [6.069, 0.91, 12.468], [6.807, 7.149, 10.464], [13.073, 8.509, 9.162], [14.162, 13.097, 10.728], [0.117, 0.721, 13.581], [12.476, 14.45, 2.648], [7.24, 10.12, 12.207], [13.46, 4.543, 8.153], [5.855, 1.48, 2.641], [10.564, 3.059, 13.001], [4.622, 1.688, 8.952], [10.448, 11.399, 10.692], [6.729, 12.938, 9.653], [5.991, 7.008, 0.566], [10.497, 5.701, 10.086], [9.954, 6.566, 1.791], [7.462, 4.884, 3.601], [6.319, 12.457, 14.615], [2.859, 2.659, 0.601], [14.427, 9.177, 5.566], [9.224, 10.201, 0.597], [6.02, 12.306, 2.317], [2.541, 5.468, 11.992], [6.05, 11.726, 5.548], [13.517, 4.775, 2.223], [4.061, 6.568, 4.207], [13.087, 8.439, 2.598], [8.459, 8.715, 13.661], [4.655, 3.389, 1.924], [8.084, 0.372, 4.891], [6.907, 0.895, 6.867], [1.675, 10.687, 8.546], [3.928, 4.238, 5.026], [4.098, 9.077, 11.159], [14.347, 9.845, 11.934], [10.188, 5.272, 6.289], [12.637, 1.568, 1.155], [9.472, 12.177, 3.356], [1.602, 1.406, 2.187], [7.785, 3.713, 14.593], [13.043, 12.138, 7.409], [1.061, 13.794, 4.783], [12.539, 2.691, 11.685], [0.046, 6.775, 2.125], [4.357, 4.004, 12.323], [11.543, 7.219, 5.938], [2.959, 4.544, 7.108], [7.895, 8.815, 3.83], [11.47, 13.966, 12.987], [9.79, 0.583, 9.897], [0.768, 7.141, 6.483]], "Te": [[10.792, 10.28, 4.378], [2.576, 8.388, 9.26], [6.788, 9.347, 6.069], [3.6, 10.478, 0.084], [4.584, 14.278, 14.06], [2.644, 0.063, 6.624], [8.521, 9.647, 10.085], [4.83, 5.756, 8.6], [9.232, 13.358, 11.764], [6.063, 9.667, 2.098], [1.32, 14.005, 0.717], [3.695, 6.457, 1.731], [0.457, 2.776, 5.176], [13.074, 11.792, 4.881]]}}, "run_times": ["melt and quench on a learned NEP in LAMMPS, and an anneal on PET-MAD-S 1.6, 6 runs (100 atoms): 1,219 to 1,499 s each on 4 vCPUs (AMD EPYC).", "r²SCAN+rVV10 relaxation in VASP, 6 runs (100 atoms): 1,253 to 3,045 s each on 16 vCPUs (AMD EPYC, Intel Xeon).", "r²SCAN response to a field in VASP, with no result: 108 s on 16 vCPUs (AMD EPYC).", "r²SCAN+rVV10 elastic constants in VASP, 6 runs (100 atoms): 961 to 1,329 s each on 16 vCPUs (AMD EPYC, Intel Xeon).", "HSE06 levels in VASP, 4 runs (100 atoms): 209 to 240 s each on 16 vCPUs (AMD EPYC).", "r²SCAN optical spectrum in VASP, 4 runs (100 atoms): 510 to 872 s each on 16 vCPUs (AMD EPYC, Intel Xeon).", "r²SCAN response to a field in VASP, 3 runs (100 atoms): 2,531 to 3,423 s each on 16 vCPUs (AMD EPYC).", "r²SCAN+rVV10 force constants in VASP, 3 runs (100 atoms): 779 to 1,189 s each on 16 vCPUs (AMD EPYC)."]}